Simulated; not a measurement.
{"formula": "NaLiSnO3", "space_group": "C2/m", "property": "spin–orbit splittings at the band edges", "method": {"name": "r²SCAN with spin–orbit coupling", "program": "dft", "known_error": "In our tests on 11 semiconductors with no atom heavier than tellurium, r²SCAN's split-off energies were typically 5% under the measured ones (in Carrier and Wei, arXiv:cond-mat/0403409), while its gaps are usually too narrow, and its spin splittings have had only one test against measurement (Sakano et al., arXiv:1205.3005)."}, "notes": ["The bands, and so the gap, were made self-consistent with spin–orbit coupling, with no atom moved.", "The crystal has an inversion, which with time reversal keeps every level twofold, so no band's spins are split.", "Coordinates of k are in the reciprocal axes of the conventional cell.", "The remaining notes are on the crystal's structure and ground state.", "The gap in r²SCAN is typically 20 to 30% too narrow, by our tests."], "values": {"r²SCAN_gap_without_the_coupling_eV": 3.79, "r²SCAN_gap_with_the_coupling_eV": 3.8, "valence_top_at": "near k = (0.52, 0.45, −0.12)", "conduction_bottom_at": "Γ", "valence_spin_splitting_meV": 0, "valence_spin_splitting_coefficient_α_eV_Å": 0, "conduction_spin_splitting_meV": 0, "conduction_spin_splitting_coefficient_α_eV_Å": 0}, "structure": {"cell": {"a": 5.429, "b": 9.311, "c": 5.5, "beta": 107.66}, "sites": [["Na", "4g", 0, 0.3438, 0], ["Li", "2a", 0, 0, 0], ["Li", "2d", 0, 0.5, 0.5], ["Sn", "4h", 0, 0.1671, 0.5], ["O", "4i", 0.1994, 0, 0.7295], ["O", "8j", 0.2425, 0.3269, 0.7118]], "relaxed_in": "r²SCAN", "starting_structure": "a calculated one from the Open Quantum Materials Database"}, "ground_state": {"method": "r²SCAN", "program": "dft", "energy_above_hull_meV_per_atom": 8, "magnetic_order": "none"}, "notes_on_the_results": {"notes": ["Without the coupling, neither edge is a threefold level that lies clear of the other bands, so no split-off energy is given."]}, "run_times": {"this_property": ["r²SCAN+SOC single point with band energies (12 atoms, 84 k-points, with a search for the band edges over many further k-points): 19 s on 16 vCPUs (Intel Xeon)."]}}